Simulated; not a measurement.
{"formula": "LiCeZnAs2", "space_group": "P3m1", "property": "orbital make-up of the electronic states", "method": {"name": "r²SCAN, with Löwdin's projections of the states", "program": "our DFT code", "known_error": "In our tests on 61 crystals, our DFT code and VASP agreed within 0.05 eV on a centre and 1 point on a share nine times in ten, but another choice of orbitals often changes a share by 10 to 60% of itself, and typically moves a centre by 0.1 eV, or by 0.3 for an early metal's d and 0.7 for a metal's p."}, "notes": ["Our DFT code projects the states on free atoms' orbitals, made orthogonal by Löwdin's method, and our own script averages over energy, so counts and shares are approximate.", "A shell's centre is the mean energy of the middle 80% of its filled states, over all its element's atoms, and its marks are the means around their 10% and 90% points. Its count includes its share of the bonds, so a formally empty shell has one too.", "In our tests against measurement (in arXiv:1505.05245 and arXiv:2007.11150), r²SCAN put the d states of Zn and Cd 1.6 to 3.2 eV too high.", "Energies are from the valence-band top, and states are counted down to −12 eV, or −17 for Ce 5d, Zn 3d, As 4s and As 4p. A shell may have gaps between its marks, so its centre is a mean and needn't be a level. Weight in a distant band can pull a mark far out, and the centre too.", "The shares of the highest filled and the lowest empty state are means over any states that are degenerate with them. Those within 0.3 eV can differ, since a flatter band nearby can outweigh that state.", "The rest of the states lies in shells that aren't named, such as most elements' outer s, or in no orbital, as between the atoms. Most metals' empty p shells aren't projected on, so their neighbours' counts and shares take in part of that weight.", "The d shell of Ce is wide enough to take in part of the neighbours' states, so its weight in the filled states can be too high.", "These states are calculated without spin–orbit coupling, which would split Ce 4f.", "The remaining notes are on the crystal's structure and ground state.", "r²SCAN leaves the 4f electron of trivalent Ce at the Fermi level, which can make an insulator a metal. A partly filled 4f shell has several states in r²SCAN, and a calculation can end in one that is up to 0.1 eV per atom above the lowest.", "In our tests on intermetallic compounds and pnictides of trivalent Ce, HSE06 narrowed the gap in over a third, and widened it in most others. So the gap in r²SCAN can be too wide as well as too narrow.", "r²SCAN can choose the wrong magnetic order, or give one to a crystal that really has none."], "values": {"filled_shells": {"Ce 5d": {"electrons_per_atom": 1.9, "centre_eV": null, "lower_mark_eV": null, "upper_mark_eV": -1.5}, "Ce 4f": {"electrons_per_atom": 1.2, "centre_eV": -0.2, "lower_mark_eV": -1.7, "upper_mark_eV": 0.0}, "Zn 3d": {"electrons_per_atom": 10.0, "centre_eV": -7.6, "lower_mark_eV": -7.7, "upper_mark_eV": -7.4}, "As 4s": {"electrons_per_atom": 1.6, "centre_eV": -10.82, "lower_mark_eV": -11.5, "upper_mark_eV": -8.5}, "As 4p": {"electrons_per_atom": 4.3, "centre_eV": -2.54, "lower_mark_eV": -4.7, "upper_mark_eV": -1.3}}, "shares_within_0.3_eV_of_the_valence_band_top_percent": {"Ce 4f": 98, "As 4p": 1, "Ce 5d": 1, "the rest": 1}, "shares_within_0.3_eV_of_the_conduction_band_bottom_percent": {"Ce 5d": 57, "Ce 4f": 19, "As 4p": 11, "As 4s": 1, "the rest": 12}, "shares_of_the_highest_filled_state_percent": {"Ce 4f": 99}, "shares_of_the_lowest_empty_state_percent": {"Ce 5d": 81, "As 4p": 6, "Ce 4f": 1, "the rest": 11}}, "structure": {"cell": {"a": 4.252, "c": 6.926}, "sites": [["Li", "1a", 0, 0, 0], ["Ce", "1b", "1/3", "2/3", 0.365], ["Zn", "1c", "2/3", "1/3", 0.7558], ["As", "1a", 0, 0, 0.6284], ["As", "1c", "2/3", "1/3", 0.117]], "relaxed_in": "r²SCAN", "starting_structure": "a calculated one, made by putting other elements into a structure from the Materials Project or the Crystallography Open Database and relaxing it with the learned potential PET-OMat"}, "ground_state": {"method": "r²SCAN", "program": "our DFT code", "energy_above_hull_meV_per_atom": 16, "magnetic_order": "antiferromagnetic"}, "notes_on_the_results": {"notes": ["Part of Ce 5d lies far down, among the s bands, which pull its lower mark down to −9.7 eV, and can pull its centre too, which comes out at −3.25 eV, so neither is given as a value."]}, "run_times": {"this_property": ["Our DFT code, r²SCAN single point with density of states (20 atoms, 4×4×4 k-mesh, 8×8×8 k-mesh for the density of states, spin-polarised): 5.3 min on 16 vCPUs (Intel Xeon)."]}}